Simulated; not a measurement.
{"fragment": "CH3", "formula": "CH3", "covered_by": "PhMe*, 2 in the cell, or 1.1 a nm²", "abbreviations": {"PhMe": "toluene, C7H8"}, "face": "Mo(110)", "about": "Part of a network of reactions for the thermal atomic layer deposition of Mo on itself. The slab was cut from the crystal at rev-vdW-DF2's lattice (a = 3.149 Å), and is 6.7 Å thick, with its lowest 50% of atoms held. In rev-vdW-DF2's tests of this slab with Cl, CO and an adatom, a finer k-mesh than the energies' moved an energy of adsorption by up to 0.03 eV (1.5%), a wider cell (where the site was the same) by 0.02 eV (0.8%), and more held layers by 0.02 eV (0.9%), where the percentages are of those energies' mean size. ", "method": "Plane-wave PAW DFT in our DFT code. rev-vdW-DF2 made the structures and vibrations, from starts that learned potentials proposed, and r²SCAN+rVV10, optB88-vdW and RPBE are single points on those structures. optB88-vdW is close kin to rev-vdW-DF2, so their agreement shows little. RPBE has no dispersion, so it binds large fragments too weakly, to the slab and to each other. A star marks what is adsorbed. Energies are electronic, with no zero-point energy unless they say so. PET-MAD ran with D3 dispersion. The slab is Mo100, with its lowest 50 atoms held, in a cell of 1.75 nm² by 25 Å, with a dipole correction. Its k-mesh is 2×2 shifted for structures and 3×3 for energies, which are extrapolated from a Gaussian smearing of 0.2 eV. Each energy had a search for lower electronic states. rev-vdW-DF2's also tested for a magnet, and the other methods have spin only where it found one. In a bond or a structure the slab's atoms are marked (s) and the layer's (l), and z is from the slab's highest atom under the layer alone. Atoms count as bonded within 1.22 times the sum of their covalent radii plus 0.1 Å, and hollows of different stacking aren't told apart. Wavenumbers are with the slab held still, so by the reduced mass the stretch of a bond to one of its atoms is too low, by up to about half where that atom is much the lighter. The layer is held still too, so the stretch of a heavy atom's bond to one of its light atoms can be several times too low. The layer's copies are spectators, and whatever the equation names is added to them. Every structure has that same count, which stay whole on the slab but are arranged anew, and its energy is taken against the layer alone, as its own search arranged it, which needn't be the lowest way. What is added can squeeze the spectators into the rest of a small cell, which can cost more than on a wide face at this coverage. Only a metal atom that is added, bare or in a complex, may bond to spectators, and not if one of its ligands is their like. Any other bond to one counts as another species, and so as another step. Whether such a layer would form, or last at a process's temperature, isn't tested here.", "the_layer_alone_in_rev-vdW-DF2": {"copies_by_their_bonds": {"C to 1 Mo (×3); C to 2 Mo (×2); C to 3 Mo": 2}}, "known_errors": ["Against 9 binding energies of H, O and small molecules on Ru, Rh and Ir, derived from measurements, the mean absolute error was 0.33 eV (29% of the mean size) in rev-vdW-DF2, 0.49 (43%) in r²SCAN+rVV10, 0.33 (29%) in optB88-vdW and 0.29 (25%) in RPBE. In rev-vdW-DF2, all of them were too strong. RPBE's error is mostly that of NH₃ and two alkanes, which it binds too weakly or not at all. In rev-vdW-DF2, 7 differences between them of over 0.2 eV (0.61 on average) were 25% off, and 100% had the right sign. So rev-vdW-DF2 missed our pass mark (0.2 eV and 25%, with differences under 50% off and 85% right in sign). Trends between faces are barely tested. No measured case had a halogen, a precursor or a large ligand, or was on Mo or a compound.", "That check is of clean faces. Among spectators only two values were checked, water's binding among O on Ru and CO's barrier to burning among O on Rh (with 0.44 of a layer, against the measured 0.5), and the mean absolute error was 0.18 eV (20% of the mean size) in rev-vdW-DF2, 0.33 (37%) in r²SCAN+rVV10, 0.18 (21%) in optB88-vdW and 0.27 (30%) in RPBE. These are too few for a pass.", "A lower arrangement may exist. A fragment that is no step's reactant has seldom had such a start.", "Of 161 random states and tops on covered faces, a search twice as long from another seed found one lower by over 0.1 eV for 29 (18%), by 1.12 eV at most, and only a higher one for 25. It found one for 1 of the 2 that had none.", "In 14 random cases with no spin in the narrower cells, VASP's r²SCAN+rVV10 gave the saddles' heights over their two ends within 0.008 eV of this program's on average (1.0% of their mean size), and 0.04 eV at worst."], "search": "The learned potential PET-MAD relaxed 69 starts, and then 32 changes to the lowest. Some were set aside, as it bonded to a spectator (5 starts); a spectator broke up (3 starts). Another learned potential relaxed the lowest again. DFT relaxed 4 of the proposed structures.", "reaction": "CH3(g) → CH3*", "its_energy_eV": {"covered": {"rev-vdW-DF2": -2.66, "r²SCAN+rVV10": -2.62, "optB88-vdW": -2.55, "RPBE": -1.99, "range": "0.67 eV, 27% of their mean size (0.11 eV without RPBE)", "signs": "agree"}, "clean": {"rev-vdW-DF2": -2.68, "r²SCAN+rVV10": -2.65, "optB88-vdW": -2.58, "RPBE": -2.04}}, "rise_from_the_clean_face_eV": {"rev-vdW-DF2": 0.03, "r²SCAN+rVV10": 0.03, "optB88-vdW": 0.02, "RPBE": 0.05, "range": "0.03 eV, of values near zero (0.01 eV without RPBE)", "signs": "too near zero to tell"}, "in_rev-vdW-DF2": {"bonded": "C to 3 Mo", "bonded_on_the_clean_face": "C to 3 Mo", "bonds_to_the_slab_Å": {"C1–Mo(s)": [2.3, 2.43, 2.44]}, "own_bonds_Å": {"C1–H2": 1.13, "C1–H3": 1.11, "C1–H4": 1.13}, "bader_charge_e": -0.54, "bader_charges_e": {"C1": -0.53, "H2": -0.01, "H3": 0.02, "H4": -0.01}, "work_function_eV": {"the_layer_alone": 3.99, "with_it": 3.87}, "wavenumbers_cm-1": "227 238 363 410 442 575 1221 1256 1318 2639 2666 2835", "to_the_nearest_spectators_Å": ["H3–H(l) 2.42", "H2–H(l) 4.11"], "structure_Å": "C1 0.00 0.00 1.63; H2 0.99 0.39 2.02; H3 -0.76 0.56 2.21; H4 -0.05 -1.06 2.01; Mo(s) -0.25 -1.70 -0.10; Mo(s) -1.21 0.87 -0.13; Mo(s) 1.52 0.80 -0.09; H(l) -3.13 0.84 2.63; H(l) 0.88 4.48 2.44"}, "notes": ["Some of the clean face's values are from a cell of another width."], "run_times": ["a search for a fragment's layers with the learned potential PET-MAD (175 atoms): 1,630 s on 16 vCPUs (AMD EPYC).", "anneals by molecular dynamics, and relaxations with a learned potential, and not DFT (130 atoms): 56 s on one shared H100.", "relaxations with a learned potential, and not DFT, 2 runs (130 to 134 atoms): 1 to 2 s each on one shared H100.", "rev-vdW-DF2 relaxation of a slab in our DFT code, 8 runs (130 to 134 atoms): 242 to 447 s each on 16 vCPUs (AMD EPYC, Intel Xeon).", "rev-vdW-DF2 single point on a slab in our DFT code, with a search for lower electronic states, 3 runs (130 to 134 atoms): 67 to 724 s each on 16 vCPUs (AMD EPYC).", "a search for a fragment's poses with the learned potential PET-MAD (104 atoms): 92 s on 16 vCPUs (AMD EPYC).", "a search for a fragment's poses among spectators with the learned potential PET-MAD (134 atoms): 239 s on 16 vCPUs (AMD EPYC).", "r²SCAN+rVV10 single point on a slab in our DFT code, with a search for lower electronic states, 2 runs (130 to 134 atoms): 354 to 367 s each on 16 vCPUs (AMD EPYC).", "optB88-vdW single point on a slab in our DFT code, with a search for lower electronic states, 2 runs (130 to 134 atoms): 108 to 172 s each on 16 vCPUs (AMD EPYC, Intel Xeon).", "RPBE single point on a slab in our DFT code, with a search for lower electronic states, 2 runs (130 to 134 atoms): 120 to 193 s each on 16 vCPUs (Intel Xeon).", "rev-vdW-DF2 force constants of an adsorbate by finite differences in our DFT code (134 atoms): 1,215 s on 16 vCPUs (Intel Xeon)."]}